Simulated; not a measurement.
{"formula": "Ba3InTc2O9", "space_group": "P6_3/mmc", "property": "electric field gradients and quadrupole couplings", "method": {"name": "r²SCAN", "program": "dft", "known_error": "In our tests on 74 crystals, none a known magnet or with a U, 83 quadrupole couplings lay typically 10% from the measured ones, but small ones can be far off, and in four salts with nearly degenerate d orbitals Fe's Mössbauer splittings were mostly 1.6 to 3 times too large."}, "notes": ["The gradients are for atoms at rest. Vzz is the tensor's principal value of largest size. A coupling is the size of eQVzz/h, for the isotope's tabulated quadrupole moment Q (Stone, IAEA, INDC(NDS)-0833, 2021). A site's number counts its element's sites in the structure's order.", "Spin–orbit coupling is left out, which can move the gradients at and beside In. In our tests it moved some heavy elements' by next to nothing, and Bi's in Bi₂Se₃ by over half.", "The gradients are those of the magnetic state, whose order, uneven filling of the orbitals or slight distortion can give a site a gradient or an asymmetry that the structure's symmetry forbids. Where it makes a site's atoms differ, the largest is given. An NQR line leaves out the hyperfine field of that order, which would split it.", "The remaining notes are on the crystal's structure and ground state.", "Without a U, r²SCAN can turn an insulating oxide or halide with moments into a metal.", "r²SCAN can give a metal moments that are too large, or that the real one lacks, and can choose the wrong order."], "caution": "Some of these results are doubtful; see the notes after them.", "values": {"sites": {"Ba1": {"Vzz_1e21_V_per_m2": 0.23, "asymmetry": 0.0, "isotope": "137Ba", "quadrupole_coupling_size_MHz": 1.32, "highest_NQR_line_MHz": 0.661}, "Ba2": {"Vzz_1e21_V_per_m2": 0.38, "asymmetry": 0.0, "isotope": "137Ba", "quadrupole_coupling_size_MHz": 2.19, "highest_NQR_line_MHz": 1.1}, "In": {"Vzz_1e21_V_per_m2": 0.85, "asymmetry": 0.0, "Vzz_axis": "along c", "isotope": "115In", "quadrupole_coupling_size_MHz": 15.9, "highest_NQR_line_MHz": 2.65}, "Tc": {"Vzz_1e21_V_per_m2": -2.32, "asymmetry": 0.0, "isotope": "99Tc", "quadrupole_coupling_size_MHz": 7.23, "highest_NQR_line_MHz": 1.2}, "O1": {"Vzz_1e21_V_per_m2": -3.72, "asymmetry": 0.05, "isotope": "17O", "quadrupole_coupling_size_MHz": 2.3, "highest_NQR_line_MHz": 0.69}, "O2": {"Vzz_1e21_V_per_m2": 6.7, "asymmetry": 0.24, "isotope": "17O", "quadrupole_coupling_size_MHz": 4.15, "highest_NQR_line_MHz": 1.23}}}, "structure": {"cell": {"a": 5.867, "c": 14.202}, "sites": [["Ba", "2b", 0, 0, 0.25], ["Ba", "4f", "1/3", "2/3", 0.0933], ["In", "2a", 0, 0, 0], ["Tc", "4f", "1/3", "2/3", 0.6622], ["O", "6h", 0.509, 0.018, 0.25], ["O", "12k", 0.1728, 0.3456, 0.5867]], "relaxed_in": "r²SCAN", "starting_structure": "a guess, made by putting other elements into another crystal's structure, and relaxing or resizing it with learned potentials"}, "ground_state": {"method": "r²SCAN", "program": "dft", "energy_above_hull_meV_per_atom": 9, "magnetic_order": "antiferromagnetic"}, "notes_on_the_results": {"notes": ["By Löwdin's projections, In's p orbital along the axis of Vzz holds 0.42 electrons, and the two across it 0.42 each on average. These counts move charge from anions to cations, so they compare only between sites with like neighbours, and to about 0.03 electron. In our tests an imbalance of under 0.2 electron followed the gradient poorly.", "At Ba1, Ba2, Tc, O1 and O2, a coarser mesh of k-points may change the gradient by up to a quarter, or by 0.04 × 10²¹ V/m² where it is small.", "The remaining notes are on the crystal's structure and ground state.", "Another structure of this formula, one from Alexandria in space group P-3m1, lies 9 meV per atom below the crystal.", "The Tc ions lie on a symmetry axis and, by a rough count from the net moment, may have their d level partly filled. Uniform strains that split it led to no clearly lower state, but no run started from a Jahn–Teller distortion that alternates from ion to ion. So r²SCAN could have missed a gap that needs such a distortion, or an order of the orbitals or charges.", "The ground state's Fermi level lies about 0.2 eV below a gap of about 1.3 eV, with 2 holes between them for every 30 atoms."]}, "run_times": {"this_property": ["r²SCAN single point with electric field gradients, 2 runs (30 atoms, spin-polarised): 31 s (324 k-points) and 57 s (147 k-points) on 16 vCPUs.", "r²SCAN single point (30 atoms, 324 k-points, spin-polarised): 1.7 min on 16 vCPUs (Intel Xeon).", "Together these used 51 vCPU-minutes."]}}